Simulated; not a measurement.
{"formula": "Pd5Pt2Al", "space_group": "Pbam", "property": "Bader charges", "method": {"name": "r²SCAN, with Bader's analysis of the density", "program": "our DFT code", "known_error": "In our tests on over 100 crystals, our DFT code's and VASP's mean charges of an element differed by 0.01 e in the median, and by about 0.3 e at most, in perchlorates, where our DFT code's match a calculation with all the electrons."}, "notes": ["Sites are numbered by element in the order of the structure's list, and are given only where an element's atoms differ by 0.05 e or more.", "A Bader charge is not an oxidation state: in a salt it's usually smaller, and in an alloy it also counts how the atoms share the space.", "Our own script averages the atoms' charges, and gives any maximum of the density on a bond between two like atoms of a non-metal or metalloid to those atoms.", "Electrons between the atoms, as in an electride, count as an atom's unless the density has a maximum there.", "The values leave out spin–orbit coupling."], "structure": {"cell": {"a": 5.486, "b": 10.979, "c": 3.923}, "sites": [["Pd", "2a", 0, 0, 0], ["Pd", "4g", -0.0012, 0.2558, 0], ["Pd", "4h", 0.2513, 0.8756, 0.5], ["Pt", "4h", 0.2453, 0.6212, 0.5], ["Al", "2c", 0, 0.5, 0]], "relaxed_in": "r²SCAN", "starting_structure": "a calculated one from the Alexandria database"}, "values": {"mean_charges_e": {"Pd": -0.15, "Pt": -0.64, "Al": 2.01}, "charges_of_unlike_sites_e": {"Pd1": -0.17, "Pd2": -0.11, "Pd3": -0.17}, "mean_basin_volumes_Å3": {"Pd": 15.1, "Pt": 18.3, "Al": 6.0}}, "ground_state": {"method": "r²SCAN", "program": "our DFT code", "energy_above_hull_meV_per_atom": 7, "magnetic_order": "none"}, "run_times": {"this_property": ["Our DFT code, r²SCAN single point with Bader charges (16 atoms, 378 k-points): 29 s on 16 vCPUs (AMD EPYC)."]}}